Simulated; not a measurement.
{"fragment": "SiH3F", "formula": "SiH3F", "face": "Mo(110)", "about": "Part of a network of reactions for the thermal atomic layer deposition of Mo on itself. The slab was cut from the crystal at rev-vdW-DF2's lattice (a = 3.149 Å), and is 6.7 Å thick, with its lowest 50% of atoms held. In rev-vdW-DF2's tests of this slab with Cl, CO and an adatom, a finer k-mesh than the energies' moved an energy of adsorption by up to 0.03 eV (1.5%), a wider cell (where the site was the same) by 0.02 eV (0.8%), and more held layers by 0.02 eV (0.9%), where the percentages are of those energies' mean size. ", "method": "Plane-wave PAW DFT. rev-vdW-DF2 made the structures and vibrations, from starts that learned potentials proposed, and r²SCAN+rVV10, optB88-vdW and RPBE are single points on those structures. optB88-vdW is close kin to rev-vdW-DF2, so their agreement shows little, and RPBE has no dispersion, so it binds large fragments too weakly. A star marks what is adsorbed. Each fragment is alone in its cell on a clean face, where a film that grows is crowded and rough. Energies are electronic, with no zero-point energy unless they say so. The slab is Mo64, with its lowest 32 atoms held, in a cell of 1.12 nm² by 22.5 Å, with a dipole correction. Its k-mesh is 2×2 shifted for structures and 3×3 for energies, which are extrapolated from a Gaussian smearing of 0.2 eV. Each energy had a search for lower electronic states. rev-vdW-DF2's also tested for a magnet, and the other methods have spin only where it found one. Free molecules and solids were relaxed in rev-vdW-DF2 too, in cells and meshes of their own, and each method has one cutoff for them and the slab. Atoms count as bonded within 1.22 times the sum of their covalent radii plus 0.1 Å, and hollows of different stacking aren't told apart. Wavenumbers are with the slab held still, so by the reduced mass the stretch of a bond to one of its atoms is too low, by up to about half where that atom is much the lighter.", "search": "The learned potential PET-MAD relaxed 40 starts, which were made by bringing the free molecule down onto the face, and as that could put its centre on the slab, 24 more that were docked. It then tried 16 changes to the lowest. Another learned potential relaxed 96 more starts. DFT relaxed 2 of the proposed structures.", "known_errors": ["Against 9 binding energies of H, O and small molecules on Ru, Rh and Ir, derived from measurements, the mean absolute error was 0.33 eV (29% of the mean size) in rev-vdW-DF2, 0.49 (43%) in r²SCAN+rVV10, 0.33 (29%) in optB88-vdW and 0.29 (25%) in RPBE. In rev-vdW-DF2, all of them were too strong. RPBE's error is mostly that of NH₃ and two alkanes, which it binds too weakly or not at all. In rev-vdW-DF2, 7 differences between them of over 0.2 eV (0.61 on average) were 25% off, and 100% had the right sign. So rev-vdW-DF2 missed our pass mark (0.2 eV and 25%, with differences under 50% off and 85% right in sign). Trends between faces are barely tested. No measured case had a halogen, a precursor or a large ligand, or was on Mo or a compound.", "A random 75 early fragments were searched again, about three times as hard and from another seed. In rev-vdW-DF2 that found a state over 0.1 eV lower (3% of a mean formation energy) in 6 of them, by at most 0.8 eV. The larger ones among them had had about 50 to 65 starts on PET-MAD, where later ones have 112."], "first_starts_that_became_something_else_on_PET-MAD": {"SiH2F* + H*": 26, "SiF* + 3 H*": 10}, "adsorption_energy_eV": {"reaction": "SiH3F(g) → SiH3F*", "rev-vdW-DF2": -2.49, "r²SCAN+rVV10": -2.85, "optB88-vdW": -2.3, "RPBE": -1.87, "range": "0.98 eV, 41% of their mean size (0.55 eV without RPBE)", "signs": "agree"}, "formation_energy_eV": {"reaction": "HF(g) + SiH4(g) → SiH3F* + H2(g)", "rev-vdW-DF2": -3.59, "r²SCAN+rVV10": -4.0, "optB88-vdW": -3.47, "RPBE": -2.84, "range": "1.16 eV, 33% of their mean size (0.53 eV without RPBE)", "signs": "agree"}, "desorption": {"about": "Whole, by detailed balance with an ideal gas, assuming that every collision sticks with no barrier, on 15 sites a nm². It may react sooner. The adsorbate's atoms vibrate harmonically on a rigid slab, with imaginary modes and those under 50 cm⁻¹ raised to that, which understates the entropy of what is loosely bound.", "°C": [200, 300, 400], "rev-vdW-DF2_zero_point_change_on_adsorbing_eV": -0.05, "free_energy_of_adsorption_at_10_Pa_eV": {"rev-vdW-DF2": [-1.31, -1.06, -0.81], "r²SCAN+rVV10": [-1.67, -1.42, -1.17], "optB88-vdW": [-1.13, -0.88, -0.63], "RPBE": [-0.69, -0.44, -0.19]}, "log10_rate_constant_per_s": {"rev-vdW-DF2": [-9.9, -5.3, -2.1], "r²SCAN+rVV10": [-13.8, -8.5, -4.8], "optB88-vdW": [-8.0, -3.7, -0.7], "RPBE": [-3.3, 0.1, 2.5], "range": [10.5, 8.6, 7.3], "range_without_RPBE": [5.8, 4.8, 4.1]}}, "in_rev-vdW-DF2": {"bonded": "Si to 3 Mo; H to 1 Mo (×3)", "bonds_to_the_slab_Å": {"Si2–Mo(s)": [2.5, 2.5, 2.6], "H3–Mo(s)": [1.82], "H4–Mo(s)": [1.82], "H5–Mo(s)": [1.86]}, "own_bonds_Å": {"F1–Si2": 1.61, "Si2–H3": 1.74, "Si2–H4": 1.74, "Si2–H5": 1.7}, "bader_charge_e": -0.71, "bader_charges_e": {"F1": -0.85, "Si2": 1.68, "H3": -0.49, "H4": -0.49, "H5": -0.55}, "work_function_eV": {"clean": 4.84, "with_it": 5.08}, "d_band_centre_of_the_bonded_atoms_when_clean_eV": -0.21, "largest_move_of_a_slab_atom_Å": 0.13, "wavenumbers_cm-1": "97 104 240 268 282 347 359 594 852 974 1005 1126 1427 1565 1572", "poses_and_their_eV_above_it_on_the_structures_mesh": [["Si to 3 Mo; H to 1 Mo (×3)", 0.0], ["F to 1 Mo; Si to 4 Mo; H to 1 Mo (×2)", 0.34]], "structure_Å": "F1 0.00 0.00 3.48; Si2 -0.17 0.12 1.89; H3 0.97 1.43 1.83; H4 -1.03 -1.40 1.83; H5 -1.56 1.10 1.91; Mo(s) -1.67 1.18 0.05; Mo(s) -0.66 -1.50 0.05; Mo(s) 1.19 1.12 0.05"}, "run_times": ["a search for a fragment's poses with the learned potential PET-MAD (69 atoms): 179 s on 16 vCPUs (AMD EPYC).", "relaxations with a learned potential, and not DFT (69 atoms): 11 s on one shared H100.", "rev-vdW-DF2 relaxation of a slab, 3 runs (64 to 69 atoms): 29 to 63 s each on 16 vCPUs (AMD EPYC).", "rev-vdW-DF2 single point on a slab, with a search for lower electronic states, 3 runs (64 to 69 atoms): 19 to 290 s each on 16 vCPUs (AMD EPYC).", "r²SCAN+rVV10 single point on a slab, with a search for lower electronic states, 2 runs (64 to 69 atoms): 117 to 123 s each on 16 vCPUs (AMD EPYC).", "optB88-vdW single point on a slab, with a search for lower electronic states, 2 runs (64 to 69 atoms): 33 to 37 s each on 16 vCPUs (AMD EPYC).", "RPBE single point on a slab, with a search for lower electronic states, 2 runs (64 to 69 atoms): 32 to 35 s each on 16 vCPUs (AMD EPYC).", "rev-vdW-DF2 force constants of an adsorbate by finite differences in the DFT code (69 atoms): 299 s on 16 vCPUs (AMD EPYC)."]}